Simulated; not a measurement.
{"material": "amorphous Y₀.₇Ga₀.₃O₁.₅ on InAs", "family": "amorphous insulators on silicon, germanium and other cubic channels", "design": {"channel": "InAs", "host": "Y", "guest": "Ga", "share": 0.3, "nitrogen": 0}, "what": "one cell of amorphous Y₀.₇Ga₀.₃O₁.₅", "formula": "Ga12Y28O60", "method": "Quenched from the melt with the learned potential PET-MAD, which also gave the vibrations, and relaxed with its cell in r²SCAN (our DFT code). The gap with vibrations is from one snapshot, so its difference from the gap at rest is noisy. A gap is at Γ. It passes over one filled level for every 20 anions, and up to as many empty ones that are spread over fewer than ten atoms. The optical permittivity is from r²SCAN in VASP.", "check_against_measurements": {"summary": "This method failed its check, against internal photoemission from one group on 12 channels and photoemission from seven groups on silicon. Between channels, a change in the insulator's conduction edge over the channel's valence edge was 0.68 eV off (root mean square), where 0.5 was allowed and predicting no change gives 0.70. A change of insulator was 0.69 eV off for electrons, against 0.64, and 0.87 for holes, against 0.92. Without silica, both were about twice as far off as predicting no change. Against internal photoemission, the conduction edges of insulators other than silica lay 0.5 eV too low on silicon, on average, and 0.5 eV too high on germanium. Barriers for holes were 0.7 eV too high on average, and Al₂O₃'s and HfO₂'s on silicon 0.9 to 2.3 eV too high. Nine of the alloy channels weren't compared, SiGe among them. The channel's gap, which the barrier for electrons subtracts, is unchecked, as are the density, the permittivity and the bonds.", "properties": {}}, "caveats": ["By our own rule, a cell is partly crystallised if its cations' strongest Bragg peak is over half a perfect crystal's. Glassy ones have 0.15 to 0.4 of it, and some lie between.", "The hybrid's gaps of these glasses can miss those of real films by about 2 eV either way. Silica's is 9.9 eV against a measured 8.9 (Afanas'ev and Stesmans, 2000)."], "quench_ps": 14.1, "partly_crystallised": false, "density_g_cm3": 4.988, "optical_permittivity_zz": 3.716, "gap_ev": {"r2scan": 3.986, "hse06": 5.005, "dielectric_dependent_pbe0": 5.918, "dielectric_dependent_pbe0_with_vibrations": 5.723}, "cations": {"Ga": {"anions_around": 4.167, "median_bond_angstrom": 1.858}, "Y": {"anions_around": 6.179, "median_bond_angstrom": 2.291}}, "largest_force_left_ev_angstrom": 0.073, "structure_from_learned_potential": {"lattice_angstrom": [[11.281, 0.0, 0.0], [0.0, 11.281, 0.0], [0.0, 0.0, 11.281]], "sites_fractional": [["O", 0.1788, 0.352, 0.3335], ["Y", 0.0224, 0.955, 0.5496], ["O", 0.8426, 0.9916, 0.6198], ["O", 0.9823, 0.336, 0.667], ["Y", 0.3526, 0.5412, 0.7426], ["Y", 0.3058, 0.5314, 0.2838], ["O", 0.5204, 0.4199, 0.0527], ["Y", 0.4025, 0.1273, 0.0417], ["O", 0.0308, 0.4625, 0.092], ["O", 0.2525, 0.7914, 0.1514], ["Ga", 0.5222, 0.3726, 0.2098], ["O", 0.7999, 0.0225, 0.0577], ["Y", 0.1306, 0.6439, 0.0675], ["O", 0.1012, 0.9778, 0.2124], ["O", 0.6235, 0.9933, 0.7822], ["Ga", 0.4274, 0.5547, 0.0492], ["Ga", 0.9094, 0.1698, 0.3771], ["Y", 0.1594, 0.3456, 0.9947], ["O", 0.3616, 0.7481, 0.6918], ["Y", 0.9832, 0.8104, 0.8719], ["O", 0.657, 0.4908, 0.8], ["O", 0.346, 0.0211, 0.2132], ["Y", 0.8272, 0.7003, 0.4077], ["Ga", 0.9167, 0.3008, 0.8118], ["O", 0.2297, 0.1847, 0.6546], ["O", 0.1681, 0.7239, 0.8916], ["O", 0.2742, 0.4364, 0.5666], ["O", 0.2988, 0.2065, 0.9034], ["O", 0.0847, 0.9577, 0.9671], ["Y", 0.7549, 0.3986, 0.4102], ["Y", 0.4653, 0.8686, 0.8391], ["O", 0.9072, 0.7255, 0.714], ["Ga", 0.3015, 0.288, 0.7616], ["O", 0.5524, 0.044, 0.5393], ["O", 0.5874, 0.0471, 0.2429], ["O", 0.4213, 0.2438, 0.1955], ["O", 0.3517, 0.9847, 0.7414], ["O", 0.0458, 0.5159, 0.4915], ["O", 0.2122, 0.9388, 0.4719], ["Y", 0.7493, 0.8397, 0.6995], ["Y", 0.4449, 0.3505, 0.518], ["Ga", 0.1915, 0.5764, 0.5243], ["Ga", 0.6826, 0.9993, 0.9366], ["O", 0.1703, 0.1868, 0.1057], ["O", 0.7673, 0.2366, 0.7857], ["O", 0.9892, 0.8075, 0.4319], ["Y", 0.7695, 0.8058, 0.0821], ["O", 0.7613, 0.3317, 0.0291], ["Y", 0.7203, 0.1778, 0.1508], ["Y", 0.1957, 0.1481, 0.29], ["O", 0.2272, 0.4205, 0.8252], ["O", 0.4649, 0.4421, 0.3474], ["O", 0.3681, 0.1788, 0.4242], ["O", 0.4498, 0.3446, 0.7303], ["O", 0.0536, 0.1265, 0.4436], ["O", 0.4458, 0.6438, 0.1836], ["O", 0.2946, 0.666, 0.4356], ["Y", 0.357, 0.0313, 0.5585], ["Ga", 0.4562, 0.1188, 0.2997], ["O", 0.59, 0.1438, 0.9875], ["O", 0.5773, 0.8816, 0.019], ["O", 0.8009, 0.8717, 0.8915], ["Ga", 0.2027, 0.9334, 0.0878], ["O", 0.9285, 0.3284, 0.4159], ["O", 0.8353, 0.5394, 0.2947], ["Y", 0.8486, 0.5045, 0.0287], ["O", 0.7004, 0.6367, 0.0083], ["Ga", 0.2052, 0.7692, 0.7372], ["Y", 0.16, 0.8116, 0.3353], ["O", 0.324, 0.9604, 0.976], ["Y", 0.7052, 0.1324, 0.6277], ["O", 0.9438, 0.707, 0.0382], ["O", 0.1256, 0.6214, 0.266], ["O", 0.6777, 0.7827, 0.5165], ["Y", 0.6577, 0.9474, 0.3993], ["O", 0.7479, 0.8164, 0.2744], ["O", 0.0222, 0.2163, 0.9069], ["Y", 0.1067, 0.3101, 0.5308], ["O", 0.6406, 0.334, 0.5631], ["Y", 0.454, 0.8401, 0.1861], ["O", 0.7814, 0.5413, 0.5566], ["O", 0.6572, 0.3142, 0.2713], ["O", 0.9095, 0.1844, 0.2162], ["O", 0.5026, 0.5433, 0.5909], ["O", 0.4769, 0.8521, 0.3775], ["Y", 0.1972, 0.0511, 0.8286], ["Y", 0.4825, 0.7274, 0.5285], ["Y", 0.9547, 0.5415, 0.6753], ["Ga", 0.6142, 0.6308, 0.8742], ["O", 0.4476, 0.6232, 0.9041], ["Ga", 0.6499, 0.4851, 0.6387], ["O", 0.5933, 0.7399, 0.757], ["O", 0.7663, 0.1216, 0.4289], ["O", 0.2741, 0.4999, 0.0827], ["O", 0.1556, 0.6254, 0.6749], ["Y", 0.9901, 0.0964, 0.0664], ["Y", 0.0179, 0.4597, 0.2912], ["O", 0.1081, 0.9017, 0.7208], ["Y", 0.6263, 0.3175, 0.8952], ["O", 0.9172, 0.4639, 0.8548]]}, "structure_after_r2scan": {"lattice_angstrom": [[11.19, -0.195, -0.03], [-0.195, 11.172, 0.082], [-0.03, 0.082, 11.418]], "sites_fractional": [["O", 0.1816, 0.3554, 0.338], ["Y", 0.0278, 0.9558, 0.5524], ["O", 0.8497, 0.9965, 0.6249], ["O", 0.9769, 0.3332, 0.6648], ["Y", 0.3518, 0.5479, 0.7355], ["Y", 0.3095, 0.5419, 0.2811], ["O", 0.5097, 0.4055, 0.0535], ["Y", 0.3964, 0.1434, 0.0477], ["O", 0.0268, 0.4627, 0.0929], ["O", 0.25, 0.7932, 0.1543], ["Ga", 0.5182, 0.3727, 0.214], ["O", 0.7981, 0.0241, 0.0575], ["Y", 0.1313, 0.6467, 0.0688], ["O", 0.0999, 0.9818, 0.217], ["O", 0.6284, 0.9957, 0.7836], ["Ga", 0.4257, 0.5461, 0.0433], ["Ga", 0.9075, 0.1652, 0.3759], ["Y", 0.1511, 0.3511, 0.9877], ["O", 0.3615, 0.7605, 0.6919], ["Y", 0.9838, 0.81, 0.8735], ["O", 0.6644, 0.4924, 0.7952], ["O", 0.3417, 0.0196, 0.2218], ["Y", 0.832, 0.6959, 0.4063], ["Ga", 0.9152, 0.294, 0.8096], ["O", 0.2248, 0.1861, 0.6562], ["O", 0.1695, 0.7239, 0.8902], ["O", 0.2703, 0.4409, 0.5683], ["O", 0.296, 0.2155, 0.9046], ["O", 0.0846, 0.9559, 0.9754], ["Y", 0.7525, 0.3915, 0.4116], ["Y", 0.4676, 0.874, 0.8399], ["O", 0.9051, 0.7219, 0.7188], ["Ga", 0.2976, 0.2929, 0.7607], ["O", 0.5508, 0.9974, 0.5484], ["O", 0.5859, 0.0467, 0.2416], ["O", 0.4096, 0.2429, 0.2117], ["O", 0.3556, 0.9991, 0.756], ["O", 0.0422, 0.516, 0.4895], ["O", 0.2181, 0.9349, 0.4818], ["Y", 0.7533, 0.8385, 0.6983], ["Y", 0.4387, 0.3587, 0.5164], ["Ga", 0.1892, 0.5803, 0.5211], ["Ga", 0.6859, 0.9991, 0.9363], ["O", 0.1719, 0.1931, 0.1051], ["O", 0.7612, 0.2329, 0.783], ["O", 0.994, 0.8079, 0.4369], ["Y", 0.769, 0.8001, 0.0804], ["O", 0.7569, 0.3312, 0.0205], ["Y", 0.7176, 0.1809, 0.1444], ["Y", 0.201, 0.1589, 0.289], ["O", 0.2247, 0.4254, 0.8207], ["O", 0.4674, 0.4499, 0.3458], ["O", 0.3849, 0.1756, 0.4359], ["O", 0.4481, 0.351, 0.7279], ["O", 0.0547, 0.125, 0.4401], ["O", 0.4475, 0.6445, 0.169], ["O", 0.2962, 0.671, 0.4343], ["Y", 0.3568, 0.0326, 0.5725], ["Ga", 0.4579, 0.1138, 0.306], ["O", 0.5838, 0.1412, 0.9868], ["O", 0.5807, 0.8752, 0.0152], ["O", 0.8035, 0.8719, 0.8917], ["Ga", 0.204, 0.9395, 0.0967], ["O", 0.9272, 0.324, 0.4158], ["O", 0.835, 0.5343, 0.2982], ["Y", 0.85, 0.5041, 0.0185], ["O", 0.6988, 0.6314, 0.0036], ["Ga", 0.2039, 0.772, 0.7369], ["Y", 0.1635, 0.8155, 0.3388], ["O", 0.3276, 0.9691, 0.9876], ["Y", 0.7024, 0.1225, 0.6283], ["O", 0.9435, 0.7048, 0.0368], ["O", 0.1257, 0.623, 0.2665], ["O", 0.689, 0.7796, 0.5137], ["Y", 0.6644, 0.9392, 0.3898], ["O", 0.7613, 0.8169, 0.2711], ["O", 0.0186, 0.2091, 0.9064], ["Y", 0.1023, 0.3104, 0.5307], ["O", 0.6321, 0.3321, 0.5631], ["Y", 0.4539, 0.8436, 0.1751], ["O", 0.7838, 0.5373, 0.5538], ["O", 0.6544, 0.311, 0.2685], ["O", 0.906, 0.1832, 0.2169], ["O", 0.5045, 0.5524, 0.588], ["O", 0.4912, 0.8343, 0.3593], ["Y", 0.1962, 0.0537, 0.8375], ["Y", 0.489, 0.7435, 0.5293], ["Y", 0.9548, 0.5396, 0.6735], ["Ga", 0.6146, 0.6293, 0.8688], ["O", 0.4485, 0.6124, 0.8984], ["Ga", 0.6482, 0.4863, 0.6357], ["O", 0.5912, 0.7434, 0.7563], ["O", 0.7612, 0.12, 0.4328], ["O", 0.2686, 0.4996, 0.0816], ["O", 0.1537, 0.6298, 0.6694], ["Y", 0.9898, 0.0936, 0.0721], ["Y", 0.0158, 0.4579, 0.2892], ["O", 0.1094, 0.9055, 0.7253], ["Y", 0.6211, 0.3142, 0.8872], ["O", 0.9288, 0.4574, 0.8542]]}, "run_times": ["r²SCAN and HSE06 on the channel's crystal in our DFT code (8 atoms): 52 s on 16 vCPUs (AMD EPYC).", "melt, quench and vibrations of the glass with PET-MAD, 6 runs (100 atoms): 1,458 to 2,044 s each on 4 vCPUs (AMD EPYC).", "r²SCAN relaxation of the glass in our DFT code, 6 runs (100 atoms): 153 to 437 s each on 16 vCPUs (AMD EPYC, Intel Xeon).", "levels of the glass in our DFT code, once with HSE06 and twice with dielectric-dependent PBE0, 6 runs (100 atoms): 248 to 917 s each on 16 vCPUs (AMD EPYC, Intel Xeon).", "melt and quench of the insulator on the channel with PET-MAD, 10 runs (250 atoms): 782 to 4,488 s each on 16 vCPUs (AMD EPYC, Intel Xeon).", "r²SCAN relaxation of the stack in our DFT code, 10 runs (250 atoms): 292 to 782 s each on 16 vCPUs (AMD EPYC, Intel Xeon)."]}